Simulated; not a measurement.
{"formula": "TlBa2LaCu2O7", "space_group": "Pmm2", "property": "refractive index and optical absorption", "method": {"name": "r²SCAN by independent particles, moved to HSE06's gap, without excitons, local fields, phonons or spin–orbit coupling", "program": "dft", "known_error": "We have no test on magnets, and in our tests on 54 other crystals with direct gaps over 1.2 eV, it missed the refractive index measured below the gap by 3% on average."}, "notes": ["Spin–orbit coupling, which is left out, may change the gap and this spectrum.", "The onsets share the error of HSE06's gap. In our tests on nine magnetic oxides of copper, HSE06's gap was always wider than the measured one, by 1.4 eV on average.", "The remaining notes are on the crystal's structure and ground state.", "r²SCAN can choose the wrong magnetic order, or give one to a crystal that really has none."], "caution": "Some of these results are doubtful; see the notes after them.", "values": {"refractive_index_at_long_wavelengths": 2.33, "electronic_permittivity": 5.41, "refractive_index_at_589_nm": 2.55, "refractive_index_at_589_nm_by_polarisation": {"along a": 2.65, "along b": 2.32, "along c": 2.65}, "birefringence_at_long_wavelengths": 0.171, "birefringence_at_589_nm": 0.334, "abbe_number": null, "onset_of_direct_absorption_at_1_per_μm_eV": 2.66, "onset_above_band_gap_eV": 0.11, "onset_of_direct_absorption_at_10_per_μm_eV": 3.03, "direct_absorption_at_589_nm_per_μm": 0, "efficiency_of_an_ideal_solar_cell_0.5_μm_thick_by_direct_absorption_percent": 8.8}, "structure": {"cell": {"a": 3.906, "b": 12.648, "c": 3.933}, "sites": [["Tl", "1a", 0, 0, 0], ["Ba", "2h", 0.5, 0.2039, 0.4414], ["La", "1d", 0.5, 0.5, 0.4418], ["Cu", "2g", 0, 0.3603, 0.9411], ["O", "1c", 0.5, 0, 0.3226], ["O", "2g", 0, 0.1654, 0.9241], ["O", "2g", 0, 0.3746, 0.441], ["O", "2h", 0.5, 0.3754, 0.9426]], "relaxed_in": "r²SCAN", "starting_structure": "a calculated one from the Materials Project"}, "ground_state": {"method": "r²SCAN", "program": "dft", "energy_above_hull_meV_per_atom": 0, "magnetic_order": "antiferromagnetic"}, "notes_on_the_results": {"notes": ["Every transition is moved up by 1.83 eV, which makes the least direct gap 2.62 eV, as in HSE06. The band gap in HSE06 is 2.55 eV, and without phonons nothing is absorbed between the two.", "The transition across r²SCAN's least direct gap is forbidden or nearly so: its Kane energy 2|p|²/m is under 0.01 eV. No transition at that point up to 3.0 eV higher has a mean Kane energy of 1 eV.", "Some polarisation reaches 1 per μm at 2.63 eV, and at 2.77 eV all of them do, a spread of 0.13 eV. By axis, it is first reached at 2.77 eV along a, 2.63 eV along b and 2.67 eV along c.", "Up to 10 eV, the mean ε₂, smoothed by 0.1 eV, has peaks of 10 at 3.1 eV and 4.4 at 5.2 eV.", "The mean index rises by 0.2978 from 656 to 486 nm, for an Abbe number of 5.2, which doesn't count, since the crystal absorbs at or near those wavelengths.", "Sunlight (AM1.5G) offers 5.6 mA/cm² above the band gap of 2.55 eV, of which a film 500 nm thick on a mirror, with no reflection at its front, absorbs 4.3 by direct transitions. With only the radiative loss of a perfect absorber with that gap, a film's efficiency would be 8.8%. That is as uncertain as the absorption near the edge.", "The shift exceeds the gap that it corrects, so the strength of the absorption near the edge is uncertain. Where that absorption is strong, the index is uncertain too, even at long wavelengths. In a magnet one shift for all transitions is crude, and those within an ion's own shell, which colour many such crystals, are missing. With Tl, spin–orbit coupling could lower the edge by anything from almost nothing to about 1.2 eV, and no value from this spectrum is corrected for that. If p, d or f levels of Tl form a band edge, spin–orbit coupling mixes them, which can brighten a weak or forbidden transition, though not one that parity forbids, and can shrink the spread between polarisations. r²SCAN misplaces the f levels of La, so the transitions from or to them are unreliable.", "The remaining notes are on the crystal's structure and ground state.", "Without a U, the gap in r²SCAN of a compound with moments on an open d shell can be several times too narrow."]}, "run_times": {"this_property": ["HSE06 single point with band energies (26 atoms, 16 k-points, bands at 3 k-points, spin-polarised): 1.9 min on 16 vCPUs (Intel Xeon).", "r²SCAN single point with independent-particle optics (26 atoms, 100 k-points, 50-point k-mesh for the optics, 250 bands, k·p interpolation between the k-points, spin-polarised): 3.6 min on 16 vCPUs (Intel Xeon).", "r²SCAN single point with independent-particle optics (26 atoms, 100 k-points, 1 k-point for the optics, 78 empty bands, spin-polarised): 3.0 min on 16 vCPUs (Intel Xeon).", "Together these used 2.3 vCPU-hours."]}}